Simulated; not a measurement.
{"formula": "YOF", "space_group": "P4/nmm", "property": "Seebeck coefficient against doping and temperature", "of": {"carriers": "electrons"}, "method": {"name": "Boltzmann equation at a constant relaxation time, on r²SCAN's bands with spin–orbit coupling", "program": "The DFT code and BoltzTraP2 26.3.1", "known_error": "In our only tests with gaps over 1 eV in r²SCAN, on three oxides and TiCoSb, whose gaps reach 2.2 eV, it fell short of all 14 measured coefficients, typically by a third."}, "notes": ["BoltzTraP2 interpolated the bands from 263 k-points that symmetry leaves distinct, and misses further points near the edges by about 1 meV.", "Each mass is that of one parabolic band with as many electrons and the same conductivity or Seebeck coefficient.", "The values without an axis are for grains of all orientations side by side.", "While one sign of carrier conducts, the coefficient depends on how the relaxation time changes with energy, and not on its length. The second set of values has scattering in proportion to the density of states, which in doped crystals missed measurements by more, nearly always falling short, and sometimes had the wrong sign.", "The highest power factor is sought among the dopings of 10¹⁷ to 10²¹ per cm³ that give the coefficient the carriers' own sign, and leave the Fermi level within 0.5 eV of the gap.", "Doping only moves the Fermi level in the static crystal's bands, which is crude at 10²¹ per cm³. Phonon drag and polarons are left out, and whether the crystal can be so doped or so heated isn't calculated.", "The remaining notes are on the crystal's structure and ground state.", "A crystal with this formula and space group has been made, but this one began from another, predicted structure, and needn't have the same arrangement of atoms.", "The gap in r²SCAN is typically 20 to 30% too narrow, by our tests."], "caution": "Some of these results are doubtful; see the notes after them.", "structure": {"origin_choice": 2, "cell": {"a": 3.866, "c": 5.495}, "sites": [["Y", "2c", 0.25, 0.25, 0.1971], ["O", "2a", 0.75, 0.25, 0], ["F", "2c", 0.25, 0.25, 0.5988]], "relaxed_in": "r²SCAN", "starting_structure": "a guess, made by putting other elements into a known structure and scaling its cell"}, "values": {"net_doping_per_cm3": [1e+18, 1e+19, 1e+20, 1e+21], "seebeck_coefficient_microvolt_per_K": {"300 K": [-419, -228, -76, null], "600 K": [-510, -314, -136, null], "900 K": [-563, -366, -180, null]}, "seebeck_coefficient_with_scattering_by_density_of_states_microvolt_per_K": {"300 K": [-370, -183, -50, null], "600 K": [-460, -266, -96, null], "900 K": [-511, -315, -133, null]}, "seebeck_coefficient_by_axis_microvolt_per_K": {"a": {"300 K": [-419, -227, -76, null], "600 K": [-508, -312, -134, null], "900 K": [-561, -364, -177, null]}, "c": {"300 K": [-421, -229, -78, null], "600 K": [-513, -317, -139, null], "900 K": [-568, -371, -185, null]}}, "conductivity_over_relaxation_time_1e18_per_ohm_m_s": {"300 K": [0.049, 0.49, 4.7, null], "600 K": [0.048, 0.47, 4.6, null], "900 K": [0.046, 0.46, 4.4, null]}, "conductivity_over_relaxation_time_by_axis_1e18_per_ohm_m_s": {"a": {"300 K": [0.053, 0.52, 5.0, null], "600 K": [0.05, 0.5, 4.8, null], "900 K": [0.048, 0.48, 4.6, null]}, "c": {"300 K": [0.043, 0.43, 4.2, null], "600 K": [0.042, 0.42, 4.1, null], "900 K": [0.041, 0.41, 4.1, null]}}, "fermi_level_above_the_conduction_band_bottom_eV": {"300 K": [-0.06, 0.01, 0.13, null], "600 K": [-0.18, -0.05, 0.12, null], "900 K": [-0.31, -0.13, 0.08, null]}, "conductivity_mass_in_electron_masses": {"300 K": [0.57, 0.57, 0.6, null], "600 K": [0.59, 0.59, 0.61, null], "900 K": [0.61, 0.62, 0.64, null]}, "seebeck_mass_in_electron_masses": {"300 K": [0.56, 0.56, 0.57, null], "600 K": [0.57, 0.57, 0.57, null], "900 K": [0.57, 0.57, 0.58, null]}, "highest_power_factor_over_relaxation_time_1e10_W_per_m_K2_s": {"300 K": 3.1, "600 K": 8.5, "900 K": 15}, "doping_at_that_power_factor_per_cm3": {"300 K": 4e+19, "600 K": 1e+20, "900 K": 2e+20}, "seebeck_coefficient_at_that_power_factor_microvolt_per_K": {"300 K": -130, "600 K": -136, "900 K": -142}, "gap_of_these_bands_eV": 5.46}, "ground_state": {"method": "r²SCAN", "program": "dft", "energy_above_hull_meV_per_atom": 114, "magnetic_order": "none"}, "notes_on_the_results": {"notes": ["The bands have a gap of 5.46 eV, against a gap of 5.46 eV without spin–orbit coupling.", "Within 0.3 eV of their bottom, the conduction bands have minima at Γ (one valley).", "A null Seebeck coefficient at one doping is where the Fermi level would lie over 0.5 eV beyond the gap, which wasn't calculated.", "The remaining notes are on the crystal's structure and ground state.", "The crystal lies 114 meV per atom above another structure of this formula, a measured one (COD 2106385) in space group R-3m."]}, "run_times": {"this_property": ["r²SCAN+SOC single point with band energies, 2 runs (6 atoms, 108 k-points): 9 s (bands at 19 k-points) and 15 s (bands at 60 k-points) on 4 vCPUs (Intel Xeon).", "r²SCAN+SOC single point with band energies (6 atoms, 108 k-points, bands at 224 k-points): 13 s on 16 vCPUs (Intel Xeon).", "BoltzTraP2, band interpolation and Boltzmann transport (6 atoms, 6 bands, 263 irreducible k-points): 8 s on 4 vCPUs (AMD EPYC).", "BoltzTraP2, band interpolation and search for valleys (6 atoms, 6 bands, 263 irreducible k-points): 4 s on 4 vCPUs (AMD EPYC).", "Together these used 5.9 vCPU-minutes."]}}